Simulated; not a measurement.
{"formula": "BaSr2SnS4", "space_group": "Imma", "property": "refractive index and optical absorption", "method": {"name": "r²SCAN+rVV10 by independent particles, moved to HSE06's gap, without excitons, local fields, phonons or spin–orbit coupling", "program": "dft", "known_error": "In our tests on 54 crystals with direct gaps over 1.2 eV, it missed the refractive index measured below the gap by 3% on average, while Abbe numbers were about a quarter too high, and absorption near the edge was often only half the measured."}, "notes": ["The onsets share the error of HSE06's gap. In our tests on 150 semiconductors to which it gave 1 to 4 eV, HSE06 missed the measured gap by 0.3 eV on average, and was up to about 1 eV too narrow in ionic ones.", "Coordinates of k are in the reciprocal axes of the conventional cell.", "The remaining notes are on the crystal's structure and ground state.", "The gap in r²SCAN+rVV10 is typically 20 to 30% too narrow, by our tests."], "values": {"refractive_index_at_long_wavelengths": 2.42, "electronic_permittivity": 5.86, "refractive_index_at_589_nm": 2.61, "refractive_index_at_589_nm_by_polarisation": {"along a": 2.6, "along b": 2.62, "along c": 2.6}, "birefringence_at_long_wavelengths": 0.015, "birefringence_at_589_nm": 0.019, "abbe_number": null, "onset_of_direct_absorption_at_1_per_μm_eV": 2.79, "onset_above_band_gap_eV": 0.07, "onset_of_direct_absorption_at_10_per_μm_eV": 3.44, "direct_absorption_at_589_nm_per_μm": 0, "efficiency_of_an_ideal_solar_cell_0.5_μm_thick_by_direct_absorption_percent": 7.1}, "structure": {"cell": {"a": 8.586, "b": 8.603, "c": 12.142}, "sites": [["Ba", "4c", 0.25, 0.25, 0.25], ["Sr", "4a", 0, 0, 0], ["Sr", "4d", 0.25, 0.25, 0.75], ["Sn", "4b", 0, 0, 0.5], ["S", "8h", 0, 0.0102, 0.7491], ["S", "8i", 0.2484, 0.25, 0.505]], "relaxed_in": "r²SCAN+rVV10", "starting_structure": "a calculated one from the Alexandria database"}, "ground_state": {"method": "r²SCAN+rVV10", "program": "dft", "energy_above_hull_meV_per_atom": 86, "magnetic_order": "none"}, "notes_on_the_results": {"notes": ["Every transition is moved up by 0.39 eV, which makes the least direct gap 2.72 eV, as in HSE06. That is also its band gap.", "The transition across r²SCAN+rVV10's least direct gap, at the zone-boundary point k = (0.5, 0, 0.5), is weak: its Kane energy 2|p|²/m is 0.99 eV, as a mean over polarisations (2.5 along a, 0.00 along b and 0.45 along c). The first transition at that point whose mean Kane energy is 1 eV or more lies 1.10 eV higher.", "Some polarisation reaches 1 per μm at 2.74 eV, and at 3.15 eV all of them do, a spread of 0.41 eV. By axis, it is first reached at 2.74 eV along a, 3.05 eV along b and 3.15 eV along c.", "Up to 10 eV, the mean ε₂, smoothed by 0.1 eV, has peaks of 11 at 4.6 eV and 5.2 at 7.8 eV.", "The mean index rises by 0.1768 from 656 to 486 nm, for an Abbe number of 9.1, which doesn't count, since the crystal absorbs at or near those wavelengths.", "Sunlight (AM1.5G) offers 3.8 mA/cm² above the band gap of 2.72 eV, of which a film 500 nm thick on a mirror, with no reflection at its front, absorbs 3.2. With only the radiative loss of a perfect absorber with that gap, a film's efficiency would be 7.1%."]}, "run_times": {"this_property": ["HSE06 single point with band energies (16 atoms, 3×3×3 k-mesh, bands at 6 k-points): 29 s on 16 vCPUs (AMD EPYC).", "r²SCAN+rVV10 single point with independent-particle optics (16 atoms, 48 k-points, 178 bands, k·p interpolation between the k-points): 2.2 min on 4 vCPUs (AMD EPYC).", "r²SCAN+rVV10 single point with independent-particle optics (16 atoms, 48 k-points, 1 k-point for the optics, 60 empty bands): 41 s on 4 vCPUs (AMD EPYC).", "Together these used 19 vCPU-minutes."]}}